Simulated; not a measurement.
{"formula": "LiCo(CO3)(PO4)", "space_group": "P2_1", "property": "relaxed structure and formation energy", "method": {"name": "r²SCAN+U (U = 2.3 eV on Co)", "program": "dft", "known_error": "On oxides and halides with a U in our tests, it missed measured formation enthalpies by 0.03 eV per atom and volumes by 1% on average. Its competing phases and elements may have used any of our builds. Put on one zero, their energies agreed within 0.13 meV per atom in nine of ten, but about one magnetic run in fifty ended in another state."}, "notes": ["A learned potential took the relaxation's first steps, and DFT finished it. No distortion of lower symmetry was looked for, except any that an order of spins or orbitals brings, so the crystal may be unstable against one.", "The hull is built from a list of measured and predicted phases of these elements, in the same method. Most of those were relaxed by a learned potential and then loosely by DFT, which in a few left the potential's cell as it was.", "The energies of the metals with a U, and of O₂, F₂ and Cl₂, each have a shift that is fitted to measured formation enthalpies.", "A label such as O1 counts that element's sites, in the structure's order.", "The formation energy is relative to bcc Li, Co's fitted energy, graphite, black P (measured enthalpies usually start from red P or else from white P, which lies higher) and O₂'s fitted energy.", "Its gap is called direct or indirect in the zone of the magnetic cell, which is twice as large as the crystal's primitive cell and folds its bands.", "In our tests on oxides, the gap in r²SCAN with a U missed measured ones by 0.5 eV on average, and was about as often too wide as too narrow.", "r²SCAN+U can choose the wrong magnetic order, or give one to a crystal that really has none."], "caution": "Some of these results are doubtful; see the notes after them.", "values": {"formation_energy_eV_per_atom": -1.746, "energy_above_hull_meV_per_atom": 109, "band_gap_eV": 1.43, "gap_is_direct": false, "least_direct_gap_eV": 1.5, "density_g_per_cm3": 2.94, "volume_Å3_per_atom": 11.33, "magnetic_order": "antiferromagnetic", "kind_of_order_is_decided_in_this_method": true, "net_moment_μB_per_formula_unit": 0.0, "dimensions_of_bonding": 3, "is_polar": true, "nearest_neighbours_Å": {"C–O": 1.22, "P–O": 1.53, "Co–O": 1.81, "Li–O": 1.91}, "neighbours": {"Li": "6 O (5 at 1.91 to 2.18 and 1 at 2.71 Å) and 1 Co at 2.70 Å [1 more O at 3.12 Å]", "Co": "6 O at 1.81 to 1.92 Å [CoO₆ octahedron, angles 69 to 105°]", "C": "3 O (1 at 1.22, 1 at 1.31 and 1 at 1.32 Å)", "P": "4 O (1 at 1.53 and 3 at 1.54 Å)", "O1 and O7": "1 C at 1.31 to 1.32 Å, 1 Co at 1.87 to 1.90 Å and 1 Li at 2.08 to 2.17 Å", "O2 and O3": "1 P at 1.53 to 1.54 Å, 1 Co at 1.86 to 1.90 Å (P–O–Co 135 to 143°) and 1 Li at 2.12 to 2.18 Å", "O4": "1 P at 1.54 Å and 1 Co at 1.81 Å (P–O–Co 135°)", "O5": "1 C at 1.22 Å and 1 Li at 1.91 Å", "O6": "1 P at 1.54 Å, 1 Co at 1.92 Å (P–O–Co 129°) and 1 Li at 2.71 Å"}, "shortest_distances_of_other_pairs_Å": {"Li–C": 2.86}, "lowest_mixture_of_other_formulas": [{"formula": "LiCo2P3O10", "space_group": "P2_1/m", "share_of_atoms": 0.364, "formation_energy_eV_per_atom": -2.27, "structure_is_from": "the Materials Project"}, {"formula": "CoCO3", "space_group": "R-3c", "share_of_atoms": 0.227, "formation_energy_eV_per_atom": -1.523, "structure_is_from": "the Materials Project"}, {"formula": "Li3PO4", "space_group": "Pmn2_1", "share_of_atoms": 0.182, "formation_energy_eV_per_atom": -2.662, "structure_is_from": "the Materials Project"}, {"formula": "CO2", "space_group": "Pa-3", "share_of_atoms": 0.136, "formation_energy_eV_per_atom": -1.463, "structure_is_from": "the Materials Project"}, {"formula": "O2", "share_of_atoms": 0.091}], "energy_above_that_mixture_meV_per_atom": 109}, "structure": {"cell": {"a": 4.917, "b": 6.012, "c": 8.452, "beta": 93.79}, "sites": [["Li", "2a", 0.2216, 0, 0.276], ["Co", "2a", 0.2069, 0.2502, 0.8325], ["C", "2a", 0.2806, 0.2496, 0.5643], ["P", "2a", 0.2814, 0.7553, 0.9269], ["O", "2a", 0.0412, 0.2547, 0.623], ["O", "2a", 0.1407, 0.7651, 0.0824], ["O", "2a", 0.1815, 0.5593, 0.8201], ["O", "2a", 0.2067, 0.9507, 0.8141], ["O", "2a", 0.3277, 0.2261, 0.4259], ["O", "2a", 0.4089, 0.2401, 0.035], ["O", "2a", 0.4692, 0.2661, 0.683]], "relaxed_in": "r²SCAN+U (U = 2.3 eV on Co)", "before_relaxation": {"source": "a calculated one from the Materials Project", "space_group": "P2_1", "cell": {"a": 5.032, "b": 6.071, "c": 8.6, "beta": 94.2}, "sites": [["Li", "2a", 0.2198, 0, 0.2796], ["Co", "2a", 0.2092, 0.2597, 0.8343], ["C", "2a", 0.2746, 0.2589, 0.5663], ["P", "2a", 0.2782, 0.7648, 0.9297], ["O", "2a", 0.0402, 0.2632, 0.6256], ["O", "2a", 0.1375, 0.7753, 0.0824], ["O", "2a", 0.1804, 0.5704, 0.8216], ["O", "2a", 0.208, 0.9593, 0.8154], ["O", "2a", 0.3166, 0.2349, 0.4282], ["O", "2a", 0.4164, 0.2496, 0.0317], ["O", "2a", 0.464, 0.2769, 0.6824]]}}, "notes_on_the_results": {"notes": ["Through its 6 O, Li shares a face with 1 Co, and corners with 2 Co, 3 C and 3 P. Through its 6 O, Co shares a face with 1 Li, an edge with 1 C, and corners with 2 Li and 4 P. Through its 3 O, C shares an edge with 1 Co, and corners with 3 Li. Through its 4 O, P shares corners with 3 Li and 4 Co.", "No other structure of this formula was found to lie lower.", "Occupations of the d shells' natural orbitals, out of 1 for each spin, with U = 2.3 eV on Co: Co, majority 1.00 × 3, 0.62, 0.51 and minority 1.00 × 2, 0.41, 0.33, 0.20.", "The electrons with a U may settle in several states, and this is the lowest that a search found in this cell."]}, "run_times": {"relaxation_and_ground_state": ["The learned potential PET-OMat, first guess at the structure, which DFT may not use (22 atoms): 10 s on 4 vCPUs (AMD EPYC).", "r²SCAN+U single point, 9 runs (22 atoms): from 16 s (24 k-points, light settings) to 55 s (36 k-points, spin-polarised) on 4 vCPUs (Intel Xeon), summing to 5.5 min.", "r²SCAN+U single point, 22 runs (spin-polarised): from 15 s (22 atoms, 72 k-points, light settings) to 74 s (44 atoms, 80 k-points) on 16 vCPUs (Intel Xeon), summing to 10 min.", "r²SCAN+U search for the lowest filling of the orbitals, 3 runs (spin-polarised, light settings): from 2.7 min to 3.8 min (both of those: 22 atoms, 12 k-points) on 4 vCPUs (Intel Xeon), summing to 9.4 min.", "r²SCAN+U relaxation, 2 runs (22 atoms, spin-polarised): 41 s (36 k-points, 8 steps) and 3.0 min (144 k-points, 10 steps) on 16 vCPUs (Intel Xeon).", "r²SCAN+U single point with band energies, 2 runs (44 atoms, 80 k-points, spin-polarised): 4.8 min (bands at 104 k-points) and 6.0 min (bands at 77 k-points) on 16 vCPUs (Intel Xeon).", "Together these used 7.6 vCPU-hours."]}}